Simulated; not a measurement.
{"formula": "Nb2Ir2InSb", "space_group": "I-42d", "property": "orbital make-up of the electronic states", "method": {"name": "r²SCAN, with Löwdin's projections of the states", "program": "our DFT code", "known_error": "In our tests on 61 crystals, our DFT code and VASP agreed within 0.05 eV on a centre and 1 point on a share nine times in ten, but another choice of orbitals often changes a share by 10 to 60% of itself, and typically moves a centre by 0.1 eV, or by 0.3 for an early metal's d and 0.7 for a metal's p."}, "notes": ["Our DFT code projects the states on free atoms' orbitals, made orthogonal by Löwdin's method, and our own script averages over energy, so counts and shares are approximate.", "A shell's centre is the mean energy of the middle 80% of its filled states, over all its element's atoms, and its marks are the means around their 10% and 90% points. Its count includes its share of the bonds, so a formally empty shell has one too.", "Energies are from the valence-band top, and states are counted down to −12 eV, or −17 for Nb 4d, In 5s, In 5p, Sb 5s and Sb 5p. A shell may have gaps between its marks, so its centre is a mean and needn't be a level. Weight in a distant band can pull a mark far out, and the centre too.", "The shares of the highest filled and the lowest empty state are means over any states that are degenerate with them. Those within 0.3 eV can differ, since a flatter band nearby can outweigh that state.", "The rest of the states lies in shells that aren't named, such as most elements' outer s, or in no orbital, as between the atoms. Most metals' empty p shells aren't projected on, so their neighbours' counts and shares take in part of that weight.", "These states are calculated without spin–orbit coupling, which would split In 5p, Ir 5d and Sb 5p.", "The remaining notes are on the crystal's structure and ground state.", "In an intermetallic compound, boride, carbide or silicide of a transition metal, the gap in r²SCAN can be too wide as well as too narrow."], "structure": {"cell": {"a": 6.198, "c": 12.418}, "sites": [["Nb", "8c", 0, 0, 0.2465], ["Ir", "8d", 0.2589, 0.25, 0.125], ["In", "4a", 0, 0, 0], ["Sb", "4b", 0, 0, 0.5]], "relaxed_in": "r²SCAN", "starting_structure": "a calculated one from the Open Quantum Materials Database"}, "values": {"filled_shells": {"Nb 4d": {"electrons_per_atom": 4.1, "centre_eV": -2.37, "lower_mark_eV": -5.4, "upper_mark_eV": -0.6}, "Ir 5d": {"electrons_per_atom": 8.0, "centre_eV": -3.23, "lower_mark_eV": -5.0, "upper_mark_eV": -1.7}, "In 5s": {"electrons_per_atom": 1.1, "centre_eV": -6.12, "lower_mark_eV": -7.5, "upper_mark_eV": -2.2}, "In 5p": {"electrons_per_atom": 2.4, "centre_eV": -2.51, "lower_mark_eV": -5.4, "upper_mark_eV": -0.5}, "Sb 5s": {"electrons_per_atom": 1.5, "centre_eV": -10.52, "lower_mark_eV": -11.2, "upper_mark_eV": -5.4}, "Sb 5p": {"electrons_per_atom": 3.4, "centre_eV": -4.08, "lower_mark_eV": -5.9, "upper_mark_eV": -1.0}}, "shares_within_0.3_eV_of_the_valence_band_top_percent": {"In 5p": 46, "Nb 4d": 27, "Ir 5d": 13, "Sb 5p": 8, "the rest": 6}, "shares_within_0.3_eV_of_the_conduction_band_bottom_percent": {"Nb 4d": 89, "Ir 5d": 4, "Sb 5p": 3, "In 5p": 2, "the rest": 2}, "shares_of_the_highest_filled_state_percent": {"In 5p": 54, "Ir 5d": 16, "Nb 4d": 14, "Sb 5p": 11, "the rest": 6}, "shares_of_the_lowest_empty_state_percent": {"Nb 4d": 97, "Ir 5d": 2, "the rest": 2}}, "ground_state": {"method": "r²SCAN", "program": "our DFT code", "energy_above_hull_meV_per_atom": 0, "magnetic_order": "none"}, "run_times": {"this_property": ["Our DFT code, r²SCAN single point with density of states (12 atoms, 6×6×6 k-mesh, 10×10×10 k-mesh for the density of states): 40 s on 16 vCPUs (AMD EPYC)."]}}